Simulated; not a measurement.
{"formula": "InGa3P4", "space_group": "P-43m", "property": "quasiparticle band gap", "method": {"name": "G₀W₀ from r²SCAN, without phonons or spin–orbit coupling, but for the values that name the coupling", "program": "dft", "known_error": "In our tests on 16 semiconductors with heavy atoms, none an oxide, G₀W₀ from r²SCAN missed the measured band gap by 0.2 eV on average without spin–orbit coupling, and by 0.13 with it."}, "notes": ["For the gap with spin–orbit coupling, each band edge is moved as the coupling moves it in r²SCAN.", "The DFT code gives the quasiparticle levels, and our own scripts extrapolate them in plane waves and k-points and interpolate them onto a denser mesh of k-points."], "values": {"band_gap_eV": 2.19, "gap_type": "direct", "valence_top_at": "Γ", "conduction_bottom_at": "Γ", "least_direct_gap_eV": 2.19, "numerical_error_eV": 0.07, "quasiparticle_weight_at_valence_top": 0.77, "quasiparticle_weight_at_conduction_bottom": 0.79, "gap_between_the_same_states_in_r²SCAN_eV": 1.6, "gap_between_the_same_states_with_bare_exchange_eV": 7.2, "band_gap_with_spin_orbit_eV": 2.16, "least_direct_gap_with_spin_orbit_eV": 2.16}, "structure": {"cell": {"a": 5.566}, "sites": [["In", "1a", 0, 0, 0], ["Ga", "3c", 0, 0.5, 0.5], ["P", "4e", 0.2602, 0.2602, 0.2602]], "relaxed_in": "r²SCAN", "starting_structure": "an ordered model of a disordered alloy, made by putting other elements into a structure from the Materials Project or the Crystallography Open Database and relaxing it with the learned potential PET-OMat"}, "ground_state": {"method": "r²SCAN", "program": "dft", "energy_above_hull_meV_per_atom": 25, "band_gap_eV": 1.6, "magnetic_order": "none"}, "notes_on_the_results": {"notes": ["On 32 k-points, with the screening and the empty bands cut off at 100 eV, G₀W₀'s gap is an unconverged 2.14 eV. Extrapolating the mesh, from 16 and 32 points, changes that by +0.05 eV. Extrapolating the basis, by runs with harder PAW files and cutoffs of up to 260 eV on a coarser mesh, and by a remainder that is fitted to higher cutoffs in small cells, changes it by 0.00 eV. The numerical error is about ±0.07 eV, mostly from the basis."]}, "run_times": {"this_property": ["G₀W₀@r²SCAN quasiparticle energies with their ground state, 6 runs (8 atoms): from 7 s (2 k-points, 428 bands, 100 eV screening cutoff) to 41 s (2 k-points, 1,694 bands, 260 eV screening cutoff) on 4 vCPUs, summing to 2.0 min.", "r²SCAN single point with band energies (8 atoms, 54 k-points, bands at 3 k-points): 6 s on 4 vCPUs (Intel Xeon).", "r²SCAN+SOC single point with band energies (8 atoms, 54 k-points, with a search for the band edges over many further k-points): 7 s on 16 vCPUs (AMD EPYC).", "Together these used 10 vCPU-minutes."]}}